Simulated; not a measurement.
{"formula": "MgHfN2", "space_group": "R-3m", "property": "Seebeck coefficient against doping and temperature", "of": {"carriers": "holes"}, "method": {"name": "Boltzmann equation at a constant relaxation time, on r²SCAN's bands with spin–orbit coupling", "program": "The DFT code and BoltzTraP2 26.3.1", "known_error": "In our only tests with gaps over 1 eV in r²SCAN, on three oxides and TiCoSb, whose gaps reach 2.2 eV, it fell short of all 14 measured coefficients, typically by a third."}, "notes": ["BoltzTraP2 interpolated the bands from 328 k-points that symmetry leaves distinct, and misses further points near the edges by about 2 meV.", "Each mass is that of one parabolic band with as many holes and the same conductivity or Seebeck coefficient.", "The values without an axis are for grains of all orientations side by side.", "While one sign of carrier conducts, the coefficient depends on how the relaxation time changes with energy, and not on its length. The second set of values has scattering in proportion to the density of states, which in doped crystals missed measurements by more, nearly always falling short, and sometimes had the wrong sign.", "Doping only moves the Fermi level in the static crystal's bands, which is crude at 10²¹ per cm³. Phonon drag and polarons are left out, and whether the crystal can be so doped or so heated isn't calculated.", "The remaining notes are on the crystal's structure and ground state.", "The gap in r²SCAN is typically 20 to 30% too narrow, by our tests."], "caution": "Some of these results are doubtful; see the notes after them.", "structure": {"cell": {"a": 3.182, "c": 15.351}, "sites": [["Mg", "3a", 0, 0, 0], ["Hf", "3b", 0, 0, 0.5], ["N", "6c", 0, 0, 0.2456]], "relaxed_in": "r²SCAN", "starting_structure": "a calculated one from the Alexandria database"}, "values": {"net_doping_per_cm3": [1e+18, 1e+19, 1e+20, 1e+21], "seebeck_coefficient_microvolt_per_K": {"300 K": [526, 338, 195, 80], "600 K": [689, 492, 303, 137], "900 K": [754, 557, 361, 179]}, "seebeck_coefficient_with_scattering_by_density_of_states_microvolt_per_K": {"300 K": [395, 204, 59, 58], "600 K": [551, 355, 180, 93], "900 K": [644, 448, 261, 124]}, "seebeck_coefficient_by_axis_microvolt_per_K": {"a": {"300 K": [500, 311, 169, 87], "600 K": [677, 480, 296, 147], "900 K": [758, 561, 366, 190]}, "c": {"300 K": [631, 438, 257, 70], "600 K": [713, 514, 316, 121], "900 K": [748, 550, 352, 157]}}, "conductivity_over_relaxation_time_1e18_per_ohm_m_s": {"300 K": [0.035, 0.34, 2.9, 25], "600 K": [0.027, 0.27, 2.6, 25], "900 K": [0.026, 0.26, 2.5, 25]}, "conductivity_over_relaxation_time_by_axis_1e18_per_ohm_m_s": {"a": {"300 K": [0.041, 0.4, 3.0, 22], "600 K": [0.027, 0.27, 2.6, 23], "900 K": [0.025, 0.25, 2.5, 24]}, "c": {"300 K": [0.021, 0.21, 2.6, 30], "600 K": [0.027, 0.27, 2.8, 28], "900 K": [0.027, 0.27, 2.7, 26]}}, "undoped_seebeck_coefficient_microvolt_per_K": {"900 K": -447}, "undoped_seebeck_coefficient_with_scattering_by_density_of_states_microvolt_per_K": {"900 K": -732}, "undoped_seebeck_coefficient_by_axis_microvolt_per_K": {"a": {"900 K": -476}, "c": {"900 K": -382}}, "undoped_conductivity_over_relaxation_time_1e18_per_ohm_m_s": {"900 K": 0.00092}, "undoped_conductivity_over_relaxation_time_by_axis_1e18_per_ohm_m_s": {"a": {"900 K": 0.00094}, "c": {"900 K": 0.00086}}, "undoped_carriers_of_each_sign_per_cm3": {"900 K": 9600000000000000.0}, "fermi_level_below_the_valence_band_top_eV": {"300 K": [-0.08, -0.02, 0.06, 0.18], "600 K": [-0.25, -0.13, 0.0, 0.16], "900 K": [-0.44, -0.27, -0.08, 0.14]}, "conductivity_mass_in_electron_masses": {"300 K": [0.82, 0.84, 0.97, 1.1], "600 K": [1.0, 1.0, 1.1, 1.1], "900 K": [1.1, 1.1, 1.1, 1.1]}, "seebeck_mass_in_electron_masses": {"300 K": [1.3, 1.4, 2.0, 2.8], "600 K": [2.3, 2.3, 2.4, 2.7], "900 K": [2.5, 2.5, 2.6, 2.7]}, "highest_power_factor_over_relaxation_time_1e10_W_per_m_K2_s": {"300 K": 16, "600 K": 47, "900 K": 79}, "doping_at_that_power_factor_per_cm3": {"300 K": 6e+20, "600 K": 1e+21, "900 K": 1e+21}, "seebeck_coefficient_at_that_power_factor_microvolt_per_K": {"300 K": 108, "600 K": 137, "900 K": 179}, "gap_of_these_bands_eV": 1.55}, "ground_state": {"method": "r²SCAN", "program": "dft", "energy_above_hull_meV_per_atom": 13, "magnetic_order": "none"}, "notes_on_the_results": {"notes": ["The bands have a gap of 1.55 eV, against a gap of 1.58 eV without spin–orbit coupling.", "Within 0.3 eV of their top, the valence bands have maxima at Γ (one valley), at Γ (one valley, 0.07 eV lower) and at Γ (one valley, 0.17 eV lower).", "The undoped values hang on the gap, and the coefficient above all on the assumption that electrons and holes have the same relaxation time. At 900 K they hold only for a perfect crystal, since a real one's defects can outnumber so few carriers. At 300 and 600 K the gap is too wide for the sums to give them.", "The highest power factor is sought among the dopings of 10¹⁷ to 10²¹ per cm³ that give the coefficient the carriers' own sign, and leave the Fermi level within 0.5 eV of the gap. At 600 and 900 K it is still rising at one of those limits.", "The remaining notes are on the crystal's structure and ground state.", "The crystal lies 13 meV per atom above another structure of this formula, one built by analogy with a form of MgZrN₂, in space group I4_1/amd."]}, "run_times": {"this_property": ["r²SCAN+SOC single point with band energies, 3 runs (4 atoms, 196 k-points): from 11 s (bands at 98 k-points) to 13 s (bands at 129 k-points) on 4 vCPUs (AMD EPYC), summing to 36 s.", "BoltzTraP2, band interpolation and Boltzmann transport (4 atoms, 4 bands, 328 irreducible k-points): 7 s on 4 vCPUs (AMD EPYC).", "BoltzTraP2, band interpolation and search for valleys (4 atoms, 4 bands, 328 irreducible k-points): 5 s on 4 vCPUs (AMD EPYC).", "Together these used 3.2 vCPU-minutes."]}}